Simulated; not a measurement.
{"formula": "Ca2RhIrO6", "space_group": "C2/m", "property": "relaxed structure and formation energy", "method": {"name": "r²SCAN", "program": "The DFT code, and the DFT code for spin–orbit coupling, in r²SCAN's locally collinear form", "known_error": "On oxides and halides in our tests, it missed measured formation enthalpies by 0.07 eV per atom and volumes by 1% on average. Its competing phases and elements may have used one too. Put on one zero, their energies agreed within 0.13 meV per atom in nine of ten, but about one magnetic run in fifty ended in another state."}, "notes": ["A learned potential took the relaxation's first steps, and DFT finished it. No distortion of lower symmetry was looked for, except any that an order of spins or orbitals brings, so the crystal may be unstable against one.", "The values with spin–orbit coupling rest on a further run, with no atom moved and the spins started along c. All the others leave it out.", "The hull is built from a list of measured and predicted phases of these elements, in the same method. Most of those were relaxed by a learned potential and then loosely by DFT, which in a few left the potential's cell as it was.", "In our tests the cohesive energies of 22 transition metals missed by 0.4 eV per atom on average, and a compound carries its elements' errors in proportion.", "The states at the Fermi level are averaged over about 0.1 eV.", "A label such as O1 counts that element's sites, in the structure's order.", "The formation energy is relative to fcc Ca, fcc Rh, fcc Ir and O₂ molecules.", "Our list of phases has no other structure of this formula, so none was compared.", "The relaxed crystal is itself among the listed phases, one from the Materials Project.", "Without a U, r²SCAN can turn an insulating oxide or halide with moments into a metal.", "The magnetic orders were compared without spin–orbit coupling, which is strong on Rh and Ir, and can change which is lowest.", "r²SCAN can give a metal moments that are too large, or that the real one lacks, and can choose the wrong order."], "caution": "Some of these results are doubtful; see the notes after them.", "values": {"formation_energy_eV_per_atom": -1.921, "energy_above_hull_meV_per_atom": 5, "cohesive_energy_eV_per_atom": 5.3, "band_gap_eV": 0.0, "states_at_fermi_level_per_eV_per_atom": 0.23, "unenhanced_sommerfeld_coefficient_mJ_per_K2_per_mol_of_atoms": 0.55, "density_g_per_cm3": 6.98, "volume_Å3_per_atom": 11.21, "magnetic_order": "ferromagnetic", "kind_of_order_is_decided_in_this_method": false, "net_moment_μB_per_formula_unit": 2.0, "formation_energy_with_spin_orbit_eV_per_atom": -1.929, "band_gap_with_spin_orbit_eV": 0.0, "states_at_fermi_level_with_spin_orbit_per_eV_per_atom": 0.27, "dimensions_of_bonding": 3, "is_polar": false, "nearest_neighbours_Å": {"Ir–O": 1.95, "Rh–O": 2.0, "Ca–O": 2.31}, "neighbours": {"Ca": "8 O at 2.31 to 2.57 Å [1 more O at 3.19 Å]", "Rh": "6 O (2 at 2.00 and 4 at 2.04 Å) [RhO₆ octahedron, angles 79 to 101°]", "Ir": "6 O (2 at 1.95 and 4 at 2.03 Å) [IrO₆ octahedron, angles 79 to 101°]", "O1": "1 Ir at 1.95 Å, 1 Rh at 2.00 Å (Ir–O–Rh 135°) and 2 Ca at 2.31 Å", "O2": "2 Rh at 2.04 Å (101° apart) and 3 Ca (2 at 2.42 and 1 at 2.46 Å)", "O3": "2 Ir at 2.03 Å (101° apart) and 3 Ca (2 at 2.49 and 1 at 2.57 Å)"}, "shortest_distances_of_other_pairs_Å": {"Ca–Rh": 3.01, "Ca–Ir": 3.08, "Ca–Ca": 3.14, "Rh–Rh": 3.14, "Ir–Ir": 3.14, "Rh–Ir": 3.65}, "lowest_mixture_of_other_formulas": [{"formula": "Ca5Ir3O12", "space_group": "P-62m", "share_of_atoms": 0.667, "formation_energy_eV_per_atom": -2.159, "structure_is_from": "OQMD"}, {"formula": "CaRh3O6", "space_group": "P2_1/c", "share_of_atoms": 0.333, "formation_energy_eV_per_atom": -1.457, "structure_is_by_analogy": true}], "energy_above_that_mixture_meV_per_atom": 5}, "structure": {"cell": {"a": 9.786, "b": 3.139, "c": 7.299, "beta": 90.09}, "sites": [["Ca", "4i", 0.2491, 0, 0.2427], ["Rh", "2a", 0, 0, 0], ["Ir", "2c", 0, 0, 0.5], ["O", "4i", 0.0772, 0, 0.7465], ["O", "4i", 0.3728, 0, 0.9492], ["O", "4i", 0.375, 0, 0.5526]], "relaxed_in": "r²SCAN", "before_relaxation": {"source": "a calculated one from the Materials Project", "space_group": "C2/m", "cell": {"a": 9.806, "b": 3.147, "c": 7.318, "beta": 90.06}, "sites": [["Ca", "4i", 0.2491, 0, 0.2433], ["Rh", "2a", 0, 0, 0], ["Ir", "2c", 0, 0, 0.5], ["O", "4i", 0.077, 0, 0.7473], ["O", "4i", 0.3731, 0, 0.9491], ["O", "4i", 0.3741, 0, 0.5522]]}}, "notes_on_the_results": {"notes": ["Through its 8 O, Ca shares faces with 2 Ca, edges with 4 Ca, 3 Rh and 3 Ir, and corners with 2 Rh and 2 Ir. Through its 6 O, Rh shares edges with 6 Ca and 2 Rh, and corners with 4 Ca and 2 Ir. Through its 6 O, Ir shares edges with 6 Ca and 2 Ir, and corners with 4 Ca and 2 Rh.", "The magnetic order is undecided, since the lowest states are too close to rank with confidence.", "It has no gap, as the valence and conduction bands overlap, by at least 0.39 eV.", "With spin–orbit coupling it has no gap, as the valence and conduction bands, of both spins together, overlap by at least 0.28 eV. Without it there is none, as they overlap by at least 0.39 eV. The two overlaps come from different k-points, so a change in them needn't all be the coupling's.", "The spins' common axis was held where it started, and another may be lower in energy.", "With spin–orbit coupling, Ir's spin density can point many ways within each atom, and r²SCAN has no unique form for that. The run with it takes the locally collinear form, which follows the spin's direction at each point. The gap and Ir's spin can depend strongly on that choice, and on the code. The projected form, which is the DFT code's default and takes only the spin along one axis, tends to give narrower gaps, and the multicollinear form wider ones. None is known to be the most accurate. We haven't tested this form's energies or densities of states against another code."]}, "run_times": {"relaxation_and_ground_state": ["r²SCAN single point, 11 runs: from 8 s (10 atoms, 288 k-points, spin-polarised, light settings) to 1.9 min (40 atoms, 72 k-points, spin-polarised, light settings) on 4 vCPUs, summing to 8.8 min.", "r²SCAN single point, 6 runs (spin-polarised): from 7 s (10 atoms, 324 k-points, light settings) to 26 s (20 atoms, 480 k-points) on 16 vCPUs, summing to 1.7 min.", "r²SCAN single point, 2 runs (40 atoms, spin-polarised): 4 s (80 k-points, light settings) and 4 s (240 k-points) on one H100 GPU.", "r²SCAN relaxation (10 atoms, 400 k-points, spin-polarised, 6 steps): 52 s on 4 vCPUs (Intel Xeon 6975P-C).", "r²SCAN relaxation (40 atoms, 84 k-points, spin-polarised, 5 steps): 6 s on one H100 GPU.", "r²SCAN single point with band energies (10 atoms, 960 k-points, bands at 501 k-points, spin-polarised): 96 s on 4 vCPUs (Intel Xeon 6975P-C).", "r²SCAN single point with band energies, 2 runs (10 atoms, 960 k-points, spin-polarised): 18 s (bands at 68 k-points) and 19 s (bands at 40 k-points) on 16 vCPUs (Intel Xeon).", "r²SCAN single point with band energies, 2 runs (10 atoms, 960 k-points, bands at 15 k-points, spin-polarised): 4 s each on one H100 GPU.", "r²SCAN single point with band energies (10 atoms, 162 k-points, bands at 22 k-points, with the density of states on a finer mesh, spin-polarised): 3.2 min on 4 vCPUs (Intel Xeon).", "r²SCAN+SOC single point with band energies (10 atoms, 162 k-points, bands at 22 k-points, with a search for the band edges over many further k-points, with the density of states on a finer mesh): 8.9 min on 4 vCPUs (Intel Xeon).", "Together these used 2.2 vCPU-hours and 22 s of an H100."]}}